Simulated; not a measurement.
{"formula": "C11H14N2O5", "space_group": "P-1", "property": "relaxed structure and formation energy", "method": {"name": "r²SCAN+rVV10", "program": "dft", "known_error": "On molecular and organic crystals with hydrogen in our tests, none with a Hubbard U, it put 14 formation energies 0.1 eV per atom below their measured enthalpies, and made volumes 5% too small, on average. Its competing phases and elements may have used any of our builds. Put on one zero, their energies agreed within 0.13 meV per atom in nine of ten, but about one magnetic run in fifty ended in another state."}, "notes": ["The hull is built from a list of measured and predicted phases of these elements, in the same method. Most of those were relaxed by a learned potential and then loosely by DFT, which in a few left the potential's cell as it was.", "The formation energy leaves out zero-point energy, which matters with so much hydrogen, and in our tests those of compounds rich in N–H bonds lay 0.06 to 0.19 eV per atom below their measured enthalpies.", "The cohesive energy is relative to free atoms, and not to free molecules.", "An organic compound can lie far above the hull and still keep, since its bonds change only over high barriers.", "The groups are judged by their atoms' distances, and leave out bonds to metals.", "A label such as C1 counts that element's sites, in the structure's order.", "The formation energy is relative to graphite, H₂ molecules, O₂ molecules and N₂ molecules.", "Our list of phases has no other structure of this formula, so none was compared.", "In a crystal of molecules, the gap in r²SCAN+rVV10 was typically 35 to 45% narrower than by G₀W₀ in our tests."], "values": {"formation_energy_eV_per_atom": -0.282, "energy_above_hull_meV_per_atom": 293, "cohesive_energy_eV_per_atom": 4.7, "band_gap_eV": 2.48, "gap_is_direct": false, "least_direct_gap_eV": 2.5, "density_g_per_cm3": 1.45, "volume_Å3_per_atom": 9.12, "magnetic_order": "none", "covalent_groups_of_non_metals_per_formula_unit": {"C11H14N2O5": 1}, "dimensions_of_bonding": 0, "is_polar": false, "nearest_neighbours_Å": {"H–N": 1.01, "C–H": 1.08, "C–O": 1.22, "O–N": 1.23, "C–C": 1.37}, "neighbours": {"C1": "3 H at 1.09 Å and 1 N at 1.44 Å", "C2": "2 O at 1.22 and 1.39 Å and 1 N at 1.33 Å", "C3 and C5": "3 H at 1.09 Å and 1 C at 1.51 Å", "C4, C8 and C11": "1 H at 1.08 Å and 2 C at 1.37 to 1.40 Å (C–C–C 118 to 120°)", "C6": "2 C at 1.39 and 1.40 Å and 1 N at 1.44 Å", "C7 and C10": "2 C at 1.37 to 1.42 Å and 1 O at 1.33 to 1.37 Å", "C9": "1 H at 1.10 Å, 1 O at 1.46 Å and 2 C at 1.51 Å", "H1, H2, H4, H5, H6, H7, H8, H9, H10, H11, H12, H13 and H14": "1 C at 1.08 to 1.10 Å", "H3": "1 N at 1.01 Å, facing 1 O at 1.92 Å (N–H···O 134°)", "O1 and O4": "1 N at 1.23 Å", "O2 and O3": "2 C at 1.33 to 1.46 Å (115 to 121° apart)", "O5": "1 C at 1.22 Å", "N1": "1 H at 1.01 Å and 2 C at 1.33 and 1.44 Å (C–N–C 122°)", "N2": "2 O at 1.23 Å (123° apart) and 1 C at 1.44 Å"}, "lowest_mixture_of_other_formulas": [{"formula": "C", "share_of_atoms": 0.328}, {"formula": "(NH4)2CO3·H2O", "space_group": "Pnma", "share_of_atoms": 0.266, "formation_energy_eV_per_atom": -0.855, "structure_is_from": "OQMD"}, {"formula": "NH3·H2O", "space_group": "Pbca", "share_of_atoms": 0.219, "formation_energy_eV_per_atom": -0.675}, {"formula": "H2O", "space_group": "R-3", "share_of_atoms": 0.188, "formation_energy_eV_per_atom": -1.067, "structure_is_from": "the Materials Project"}], "energy_above_that_mixture_meV_per_atom": 293}, "structure": {"cell": {"a": 4.993, "b": 9.942, "c": 11.937, "alpha": 92.87, "beta": 99.21, "gamma": 92.46}, "sites": [["C", "2i", 0.0241, 0.2429, 0.0601], ["C", "2i", 0.2477, 0.3698, 0.9298], ["C", "2i", 0.2516, 0.0332, 0.6047], ["C", "2i", 0.2653, 0.5461, 0.3893], ["C", "2i", 0.3357, 1.0049, 0.8153], ["C", "2i", 0.3362, 0.4265, 0.3391], ["C", "2i", 0.3741, 0.4535, 0.7656], ["C", "2i", 0.3776, 0.6677, 0.363], ["C", "2i", 0.401, 0.0871, 0.7191], ["C", "2i", 0.4378, 0.3302, 0.7137], ["C", "2i", 0.484, 0.5745, 0.7393], ["H", "2i", 0.0339, 0.0266, 0.6069], ["H", "2i", -0.0191, 0.2975, 0.1363], ["H", "2i", 0.1609, 0.6376, 0.0682], ["H", "2i", 0.2226, 0.2007, 0.0786], ["H", "2i", 0.1312, 0.8382, 0.9643], ["H", "2i", 0.1257, 0.5448, 0.4496], ["H", "2i", 0.1168, 1.0008, 0.8156], ["H", "2i", 0.2881, 0.0972, 0.5365], ["H", "2i", 0.3131, 0.9316, 0.5861], ["H", "2i", 0.3238, 0.7601, 0.4036], ["H", "2i", 0.379, 0.9042, 0.2793], ["H", "2i", 0.4347, 0.6674, 0.7803], ["H", "2i", 0.4396, 0.049, 0.8971], ["H", "2i", 0.3986, 0.9023, 0.8027], ["O", "2i", 0.0465, 0.3027, 0.431], ["O", "2i", 0.1883, 0.4512, 0.8389], ["O", "2i", 0.3107, 0.2212, 0.7442], ["O", "2i", 0.2935, 0.1947, 0.3266], ["O", "2i", 0.4788, 0.3418, 0.9674], ["N", "2i", 0.0222, 0.3309, 0.9674], ["N", "2i", 0.2184, 0.3005, 0.3674]], "relaxed_in": "r²SCAN+rVV10", "before_relaxation": {"source": "a measured one from the Crystallography Open Database", "space_group": "P-1", "cell": {"a": 5.034, "b": 10.422, "c": 12.632, "alpha": 91.36, "beta": 97.49, "gamma": 94.69}, "sites": [["C", "2i", 0.0362, 0.2735, 0.0673], ["C", "2i", 0.2341, 0.3602, 0.9168], ["C", "2i", 0.2464, 0.027, 0.614], ["C", "2i", 0.2785, 0.5581, 0.3927], ["C", "2i", 0.3506, 0.9961, 0.8052], ["C", "2i", 0.3571, 0.4493, 0.3473], ["C", "2i", 0.3576, 0.4282, 0.753], ["C", "2i", 0.3817, 0.6765, 0.3664], ["C", "2i", 0.4126, 0.0808, 0.7135], ["C", "2i", 0.4281, 0.3148, 0.7061], ["C", "2i", 0.4552, 0.5457, 0.7265], ["H", "2i", 0.0596, 0.0236, 0.6231], ["H", "2i", 0.1217, 0.3356, 0.1211], ["H", "2i", 0.1364, 0.6532, 0.0682], ["H", "2i", 0.1398, 0.2002, 0.0669], ["H", "2i", 0.1414, 0.7534, 0.9173], ["H", "2i", 0.155, 0.5513, 0.4414], ["H", "2i", 0.1596, 0.9772, 0.8011], ["H", "2i", 0.2783, 0.0809, 0.5556], ["H", "2i", 0.2939, 0.9417, 0.599], ["H", "2i", 0.3268, 0.7508, 0.3961], ["H", "2i", 0.3951, 0.9095, 0.2932], ["H", "2i", 0.401, 0.6205, 0.7557], ["H", "2i", 0.4181, 0.0406, 0.8719], ["H", "2i", 0.4351, 0.9173, 0.8004], ["O", "2i", 0.0685, 0.3167, 0.4347], ["O", "2i", 0.165, 0.4192, 0.8217], ["O", "2i", 0.306, 0.2044, 0.7377], ["O", "2i", 0.3285, 0.2275, 0.3379], ["O", "2i", 0.4638, 0.3419, 0.9505], ["N", "2i", 0.0186, 0.3311, 0.9636], ["N", "2i", 0.2437, 0.3233, 0.3756]]}}, "measured": ["The calculation began from the structure of COD 2220487 (Sang et al., Acta Crystallographica E, 2009, doi:10.1107/S1600536808040622)."], "notes_on_the_results": {"notes": ["DFT reaches this structure both by itself and after a learned potential has taken the relaxation's first steps. No distortion of lower symmetry was looked for, except any that an order of spins or orbitals brings, so the crystal may be unstable against one.", "Its volume ends 11% smaller than in the measured structure from which it began. The calculation leaves out thermal and zero-point expansion.", "The strongest bonds, judged by their lengths, form separate C₁₁H₁₄O₅N₂ groups, and the shortest contact between those is H–O at 1.92 Å. Between atoms other than H it is O–N at 2.72 Å.", "No moments survive from a start with parallel spins.", "The band gap is indirect, from the zone-boundary point k = (0.5, 0, 0) to a point near k = (0.35, −0.16, 0.33). At their nearest, the two edges' k-points lie 0.26 Å⁻¹ apart. The least direct gap lies at the zone-boundary point k = (0.5, 0, 0). Here k is in the reciprocal axes of the conventional cell."]}, "run_times": {"relaxation_and_ground_state": ["The learned potential PET-MAD, first guess at the structure, which DFT may not use (64 atoms): 59 s on 4 vCPUs (AMD EPYC).", "r²SCAN+rVV10 single point, 2 runs (64 atoms, 16 k-points, spin-polarised): 15 to 21 s each on 16 vCPUs (Intel Xeon).", "r²SCAN+rVV10 relaxation, 5 runs (64 atoms): from 7 s (12 k-points, 2 steps) to 60 s (16 k-points, 20 steps) on 16 vCPUs, summing to 2.6 min.", "r²SCAN+rVV10 single point with band energies, 3 runs (64 atoms, 20 k-points): from 22 s (bands at 15 k-points) to 37 s (bands at 52 k-points) on 16 vCPUs, summing to 87 s.", "Together these used 79 vCPU-minutes."]}}